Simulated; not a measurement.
{"material": "amorphous La₂O₃", "defect": "B in place of La", "method": "These results are calculated by density functional theory, in the hybrid HSE06 unless a key names another functional. The film is modelled by 6 periodic cells, with no surface, which were chosen from 9 for a low energy and a wide gap. First the learned potential PET-MAD-S 1.6 quenched them from the melt at about 400 K/ps, with springs to keep hot anions from pairing. r²SCAN then aged each by keeping whichever of over 100 local disturbances lowered it, and r²SCAN+rVV10 relaxed it to zero stress. Plain r²SCAN then relaxed its atoms once more. Each site is a random La atom of a cell. The film only relaxes about the defect, and isn't melted or annealed with it, so an impurity that was there during growth may be bonded otherwise. Our plane-wave PAW DFT code relaxed each charge at fixed volume and spin, first in r²SCAN (500 eV) from distorted starts and from the neighbouring charges' structures, and then in HSE06 (450 eV) from the best of those, at Γ. Spin–orbit coupling and zero-point motion are left out. Charged cells have Kumagai and Oba's correction, and vertical levels that of Gake et al., both in our own code, with the film's dielectric constants from perturbation theory in r²SCAN, at Γ in one to three of its cells.", "known_error": "In our tests, mostly on vacancies, H and main-group guests in oxides and nitrides, a site's thermodynamic level in HSE06 moved by 0.05 eV in VASP at the same structures (root mean square), by 0.2 in a cell four times as large, and by 0.2 with 60% more starts, which moved a mean of six sites by 0.1. Most hardly moved, and a few by 1 eV or more. Those starts moved HSE06's vertical levels by 0.4 eV, and formation energies in both HSE06 and r²SCAN by 0.2, apart from two sites in Si₃N₄. Where we compared them, HSE06's gaps of such cells lay from about 1.5 eV under measured ones (SiO₂ and AlN) to about 1 over (Nb₂O₅), so whether a level near an edge is in a real film's gap isn't settled.", "check_against_measurements": "In HSE06, eleven vertical levels in amorphous oxides were 0.9 eV from measured absorption, photoemission and detrapping energies (root mean square), which misses our bar of 0.6, though an absorption also has the attraction that these leave out. The error in a change was 1.2 eV, against 2.1 for predicting none. HSE06's thermodynamic levels in two silicate glasses failed against redox potentials in melts: under 80% of pairs were in order, and changes were worse than predicting none. A melt compensates each charge and these cells don't, and the errors follow the defect's charge, by about 1 eV for each unit.", "definitions": "A level is the Fermi level at which two relaxed charges are equal in energy, whatever barrier lies between them. A vertical level keeps the atoms of its first charge, and has no attraction between electron and hole. Each method's edges are its own highest filled and lowest empty levels of the same cell with nothing added. They can be tail states, and they and the film's own traps can lie on the miscoordinated atoms that a fast quench leaves. U is the level at which a charge gains an electron less that at which it loses one. It is given only at sites where every carrier is on or beside the defect, and the spin on the B changes in both steps with no bond between anions made or broken, so its mean needn't be the difference of the mean levels. A carrier counts as spread if under about half of it lies in a sphere of 15 atoms' volume. So small a cell can't hold a shallow, hydrogen-like state. A state with no unpaired electron is spin-restricted. Each method has its own state of each charge, which is the lowest that it found, except that one with a spread carrier has to be 0.7 eV lower to count, and one with a carrier trapped elsewhere 0.5 eV. Charges that weren't tried can be lower, as the film itself can trap further carriers. A bond is any contact within 0.45 Å of the covalent radii's sum that no third atom bridges at over 80°. Formation energies have the Fermi level at the method's own valence edge, and exchange atoms with α-rhombohedral B and double hcp La. They leave out what the glass itself gained, where undoing the defect shows a gain. If the B held all the change, its formal valence would be the charge plus 3.", "charges_tried": ["+1", "0", "−1"], "sites": 6, "levels": [{"charges": "+1/0", "above_valence_edge_in_hse06_ev": {"mean": 0.72, "standard_deviation": 0.22, "sites": 6}, "below_conduction_edge_in_hse06_ev": {"mean": 4.04, "standard_deviation": 0.25, "sites": 6}, "above_valence_edge_by_site_in_hse06_ev": [0.75, 0.81, 0.36, 0.57, 0.92, 0.94], "above_valence_edge_where_all_carriers_are_on_or_beside_the_defect_in_hse06_ev": {"mean": 0.46, "standard_deviation": 0.15, "sites": 2}, "above_valence_edge_in_r2scan_ev": {"mean": 0.15, "standard_deviation": 0.15, "sites": 6}, "notes_on_hse06": ["At 4 of the 6 sites a carrier lies mainly on the film's atoms beyond the defect's first neighbours at charge +1, in a trap that the film has anyway or that the defect made.", "At 2 of the 6 sites the spin changes on the atoms beside the B, and hardly on the B itself."]}, {"charges": "0/−1", "above_valence_edge_in_hse06_ev": {"mean": 4.03, "standard_deviation": 0.18, "sites": 6}, "below_conduction_edge_in_hse06_ev": {"mean": 0.72, "standard_deviation": 0.17, "sites": 6}, "above_valence_edge_by_site_in_hse06_ev": [4.09, 3.87, 4.1, 4.33, 3.93, 3.88], "above_valence_edge_in_r2scan_ev": {"mean": 3.23, "standard_deviation": 0.14, "sites": 6}, "notes_on_hse06": ["At all 6 sites a carrier lies mainly on the film's atoms beyond the defect's first neighbours at charge −1, in a trap that the film has anyway or that the defect made."]}], "vertical_levels": [{"from_charge": "+1", "to_charge": "0", "above_valence_edge_in_hse06_ev": {"mean": 2.32, "standard_deviation": 0.03, "sites": 2}, "below_conduction_edge_in_hse06_ev": {"mean": 2.42, "standard_deviation": 0.07, "sites": 2}, "above_valence_edge_by_site_in_hse06_ev": [null, null, 2.3, 2.34, null, null], "notes_on_hse06": ["At 4 of the 6 sites there is no value, as a carrier lay away from the defect, the orbital nearest the gap wasn't the defect's, the changed state wasn't found on it, or a calculation failed. The mean leaves such sites out."]}], "states_in_hse06": [{"charge": "+1", "sites_by_where_its_carriers_lie": {"some trapped elsewhere in the film": 4, "on or beside the defect": 2}, "sites_where_it_is_the_lowest_of_the_charges_tried_somewhere_in_the_gap": 6, "sites_by_unpaired_electrons": {"1": 6}, "sites_by_element_with_most_spin": {"O": 6}, "the_guests_spin_and_bonds_are_of": "the 2 of these sites with no carrier elsewhere", "spin_on_the_added_B_where_the_state_has_unpaired_electrons": {"mean": -0.01, "standard_deviation": 0.01, "sites": 2}, "bonds_of_the_added_B": {"O": {"mean_number": 3.0, "mean_length_angstrom": 1.38}}, "formation_energy_in_r2scan_ev": {"mean": 2.32, "standard_deviation": 0.66, "sites": 6}}, {"charge": "0", "sites_where_it_is_the_lowest_of_the_charges_tried_somewhere_in_the_gap": 6, "sites_by_unpaired_electrons": {"0": 6}, "bonds_of_the_added_B": {"O": {"mean_number": 3.0, "mean_length_angstrom": 1.39}}, "formation_energy_in_r2scan_ev": {"mean": 2.47, "standard_deviation": 0.65, "sites": 6}}, {"charge": "−1", "sites_by_where_its_carriers_lie": {"some trapped elsewhere in the film": 6}, "sites_where_it_is_the_lowest_of_the_charges_tried_somewhere_in_the_gap": 6, "sites_by_unpaired_electrons": {"1": 6}, "sites_by_element_with_most_spin": {"La": 6}, "spin_on_the_added_B_where_the_state_has_unpaired_electrons": {"mean": 0.0, "standard_deviation": 0.0, "sites": 6}, "bonds_of_the_added_B": {"O": {"mean_number": 3.0, "mean_length_angstrom": 1.39}}, "formation_energy_in_r2scan_ev": {"mean": 5.7, "standard_deviation": 0.71, "sites": 6}}], "film": {"cells": 6, "atoms_in_a_cell": {"La": 42, "O": 63}, "atoms_of_all_its_cells_by_number_of_bonds_in_r2scan": {"La": {"5": 21, "6": 139, "7": 86, "8": 6}, "O": {"3": 15, "4": 277, "5": 82, "6": 4}}, "density_in_r2scan_rvv10_g_per_cm3": 6.2, "static_dielectric_constant_in_r2scan": 27.33, "electronic_dielectric_constant_in_r2scan": 4.31, "gap_in_hse06_ev": 4.76, "gap_in_r2scan_ev": 3.74, "cells_found_to_trap_one_hole_stably_with_nothing_added_in_hse06": "6 of 6", "level_of_that_hole_above_valence_edge_in_hse06_ev": {"mean": 0.87, "standard_deviation": 0.08, "sites": 6}, "cells_found_to_trap_one_electron_stably_with_nothing_added_in_hse06": "6 of 6", "level_of_that_electron_above_valence_edge_in_hse06_ev": {"mean": 4.09, "standard_deviation": 0.18, "sites": 6}}, "run_times": ["a batch of r²SCAN relaxations in our DFT code, 107 runs (105 atoms): 15 to 765 s each on 16 vCPUs (AMD EPYC, Intel Xeon).", "a batch of HSE06 relaxations in our DFT code, 40 runs (105 atoms): 57 to 1,451 s each on 16 vCPUs (AMD EPYC).", "a batch of HSE06 single points in our DFT code, 2 runs (105 atoms): 50 to 72 s each on 16 vCPUs (AMD EPYC)."]}